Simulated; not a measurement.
{"property": "hyperfine couplings of a paramagnetic defect, as ESR and ENDOR would see them", "host": "wurtzite AlN", "formula": "AlN", "defect": "Li on a site of Al next to a vacancy of N", "symbol": "Li_Al–v_N", "charge": 2, "spin_S": "1/2", "method": "Every coupling is calculated by DFT, and not measured, in the plane-wave PAW program VASP 6.6.1 (a patched build), with the tensors as in Szász, Hornos, Marsman and Gali (Phys. Rev. B 88, 075202). Each is under its method's name: the screened hybrid HSE06; DD-PBE0, an unscreened hybrid with a share of 1/ε∞ = 0.236 of exact exchange (with ε∞ from r²SCAN in our DFT code); the meta-GGA r²SCAN; or the GGA PBEsol. With less exact exchange a trapped carrier tends to spread further. The cell has 160 sites, on r²SCAN's lattice from our DFT code, with the Γ point alone, a cutoff of 435 eV and the PAW files Al_GW, Li_sv_GW and N. The starting structure and the spin came from an earlier search over sites, shapes and spins, in r²SCAN and HSE06 in our DFT code. HSE06 relaxed it at that spin, aiming at forces under 0.05 eV/Å. Each method was then made self-consistent at that one structure and spin, from HSE06's orbitals. To show the one k-point's error, which is probably smaller in the hybrids, PBEsol was also run on a 2×2×2 Monkhorst–Pack mesh. The contact term includes VASP's perturbative term for the core's polarisation at N, which VASP finds with a GGA's potential in every method. It leaves out the frozen core's polarisation at Al. The calculation is scalar-relativistic, with no spin–orbit coupling, and so has no g shift and no orbital term. It has no vibrations either. Nuclear spins, moments and abundances are from EasySpin's table, after Stone (IAEA INDC(NDS)-0658 and 0650).", "lab_check": "For nuclei other than transition-metal guests' own, the method passed its check against 73 measured couplings of 45 centres: HSE06's median error in a coupling's size was 7%, with 65 within 30%. DD-PBE0's was 7%, r²SCAN's 10% and PBEsol's 19%. HSE06's median error in 16 measured quadrupole couplings' sizes was 8%, and 58 of 71 centres had the point group of their source's model. Signs weren't checked, and many of the measured values were read from abstracts or from others' tables. Another 8 measured centres have no finished calculation.", "known_error": "In tests in HSE06 on a few centres, the largest coupling of the atom with the most spin changed by up to 7% in a cell twice as large (5 centres, in SiC, AlN, Si₃N₄ and HfO₂), by up to 3% with a higher cutoff and finer grids (9 centres), and by under 1% when relaxed further (10). In the first two of those tests, weaker couplings changed by up to 11% and 6%. All of those were at the Γ point. For five more centres in smaller cells of InGaZnO₄, In₂O₃ and ZnO, three of them at a mean-value point, the higher cutoff and finer grids changed none by over 4%. In narrower gaps the spin reaches further, and the errors are larger: for Se⁺ in Si, in PBEsol, 512 sites on a mesh changed the nearest Si's coupling by about 20%, and a weaker one by over a factor of two. Each PAW file was tested on a few small radicals or free ions, against all-electron X2C in PySCF in the same functional, with the coupling's operator by our own code. Each isotope below has VASP's error in a for the worst test with s-like spin, and for the worst with pure p or d spin, whose a comes from polarisation alone, where there was such a test. Those errors are percentages of the all-electron HSE06 value, and a positive one lies on the side away from zero. With p or d spin, much of r²SCAN's and PBEsol's difference from HSE06 in a is this error in the core's treatment, so b and the atoms' spins compare the functionals more fairly. The field gradients weren't tested in that way. Quadrupole couplings of B, Zn, Ga, Ge and In may be somewhat off. Searching 61 defects again, with three times the random moves, found a lower state at 7 of their 183 stable charges (4%).", "definitions": "Couplings are for H = S·A·I, with the state's whole spin S, and include the sign of the isotope's magnetic moment. The isotropic part a is the contact term. The axial part b is half of the dipolar principal value of largest size, so an axial tensor has a + 2b along its axis and a − b across it. At g = 2, 28.0 MHz splits a line by 1 mT. Vzz is the electric field gradient's principal value of largest size, and η is |Vxx − Vyy|/|Vzz|. In the methods other than HSE06, b and Vzz are from the principal values whose axes lie nearest to HSE06's. An atom's spin is the net spin, in electrons, of all the space that is nearer to it than to any other atom, so a vacancy's is shared among its neighbours. The parts by angular momentum are those within its PAW sphere, which misses much of a diffuse orbital and can take in some of a neighbour's. Places are in Å from the defect's middle. They and the axes are in the Cartesian frame of the primitive cell below. A small v is a vacancy.", "notes": ["The quadrupole coupling of Al may be somewhat too small, through its PAW file.", "The quadrupole coupling of Li may be somewhat too large. "], "structure_in_HSE06": {"in_words": "One Li lies on a 4-fold site of Al, with 3 N at 1.86 to 2.20 Å. A 4-fold site of N is empty, 2.12 Å from the Li. Of the host's other atoms, these have drawn together: Al–N from 3.08 to 2.22 Å.", "atoms_as_element_x_y_z_spin": ["Li -0.89 0.52 0.26 0.03", "N -2.29 -0.59 -0.27 0.05", "N -0.64 2.28 -0.27 0.05", "N -0.66 0.38 2.44 0.71", "Al 2.79 0.60 0.45 0.00", "Al 0.87 -2.73 0.46 0.00", "Al 0.88 -0.51 -2.86 0.00"]}, "spin_on_all_atoms_by_element": {"HSE06": {"Al": 0.0, "Li": 0.03, "N": 0.97}, "DD-PBE0": {"Al": 0.0, "Li": 0.03, "N": 0.97}, "r²SCAN": {"Al": 0.0, "Li": 0.03, "N": 0.98}, "PBEsol": {"Al": 0.02, "Li": 0.03, "N": 0.95}, "PBEsol on the mesh": {"Al": 0.02, "Li": 0.03, "N": 0.95}}, "isotopes": {"⁷Li": {"I": "3/2", "γ/2π_MHz/T": 16.548, "Q_barn": -0.04, "natural_abundance_percent": 92.41, "tests_on_radicals": {"with s-like spin": {"all_electron_a_in_HSE06_MHz": 385, "VASP's_error_percent": {"HSE06": -5, "r²SCAN": -7, "PBEsol": -4}}}}, "¹⁴N": {"I": "1", "γ/2π_MHz/T": 3.078, "Q_barn": 0.02044, "natural_abundance_percent": 99.632, "tests_on_radicals": {"with s-like spin": {"all_electron_a_in_HSE06_MHz": 127, "VASP's_error_percent": {"HSE06": 2, "r²SCAN": 13, "PBEsol": 5}}, "with pure p spin": {"all_electron_a_in_HSE06_MHz": 26.2, "VASP's_error_percent": {"HSE06": 6, "r²SCAN": 67, "PBEsol": 22}}, "VASP's_error_in_b_in_HSE06_percent": 3}}, "²⁷Al": {"I": "5/2", "γ/2π_MHz/T": 11.103, "Q_barn": 0.1466, "natural_abundance_percent": 100.0, "tests_on_radicals": {"with s-like spin": {"all_electron_a_in_HSE06_MHz": 640, "VASP's_error_percent": {"HSE06": -1, "r²SCAN": -5, "PBEsol": 0}}, "with pure p spin": {"all_electron_a_in_HSE06_MHz": -118, "VASP's_error_percent": {"HSE06": 4, "r²SCAN": 11, "PBEsol": -4}}, "VASP's_error_in_b_in_HSE06_percent": 0}}}, "about_the_shells": "No symmetry was imposed on the runs. The approximate point group has those of the crystal's operations that keep the nearby atoms within 0.07 Å (0.2 Å in a flexible network, if its bonds match), and the main spins and their couplings within 15%, in HSE06 or on a mesh if one was run. Spins and tensors are averaged over it, since the supercell and its k-point often have less symmetry than the defect. Where they split like nuclei by more than that, the group found is too low. A shell is the nuclei of one element that lie about as far from the defect's middle and whose principal values match within about 5% of the largest, by symmetry or by chance. Its values are their mean, and its place, neighbours and axis are those of one of them. Only the defect's own atoms, those with the most spin and the most strongly coupled are given, and none that lies nearly as close to the defect's image in the next cell. The values are for one frozen structure, whose spin can be gathered on fewer atoms than ESR finds. A real centre that hops or tunnels between like distortions shows their average, and one on another of the host's sites may differ.", "approximate_point_group": "Cs", "shells": [{"nucleus": "⁷Li", "count": 1, "role": "the defect's own", "place_Å": "-0.89 0.52 0.26", "from_the_nearest_atom_with_the_most_spin_Å": 2.2, "neighbours": "3 N at 1.86 to 2.20 Å", "spin_on_each_atom": {"HSE06": 0.032, "DD-PBE0": 0.032, "r²SCAN": 0.028, "PBEsol": 0.03, "PBEsol on the mesh": 0.03}, "spin_in_its_sphere_in_HSE06": {"s": -0.001, "p": 0.004}, "isotropic_a_MHz": {"HSE06": -11.7, "DD-PBE0": -11.9, "PBEsol": -8.56, "PBEsol on the mesh": -8.71}, "axial_b_MHz": {"HSE06": 3.51, "DD-PBE0": 3.49, "r²SCAN": 3.08, "PBEsol": 2.31, "PBEsol on the mesh": 2.38}, "principal_values_in_HSE06_MHz": [-15.7, -14.7, -4.69], "axis_of_b_in_HSE06": "0.19 -0.11 0.98", "quadrupole_coupling_eQVzz/h_MHz": {"HSE06": 0.53, "DD-PBE0": 0.53, "r²SCAN": 0.51, "PBEsol": 0.46, "PBEsol on the mesh": 0.46}, "η_in_HSE06": 0.49}, {"nucleus": "¹⁴N", "count": 1, "role": "the one with the most spin in HSE06", "place_Å": "-0.66 0.38 2.44", "neighbours": "3 Al at 1.88 to 1.90 Å and 1 Li at 2.20 Å", "spin_on_each_atom": {"HSE06": 0.708, "DD-PBE0": 0.704, "r²SCAN": 0.621, "PBEsol": 0.475, "PBEsol on the mesh": 0.49}, "spin_in_its_sphere_in_HSE06": {"s": 0.016, "p": 0.467}, "isotropic_a_MHz": {"HSE06": 19.0, "DD-PBE0": 18.4, "r²SCAN": 36.1, "PBEsol": 10.7, "PBEsol on the mesh": 11.3}, "core's_part_of_a_in_HSE06_MHz": -32.9, "axial_b_MHz": {"HSE06": 33.3, "DD-PBE0": 33.2, "r²SCAN": 29.9, "PBEsol": 22.1, "PBEsol on the mesh": 22.9}, "principal_values_in_HSE06_MHz": [85.7, -14.3, -14.3], "axis_of_b_in_HSE06": "0.00 0.00 1.00", "quadrupole_coupling_eQVzz/h_MHz": {"HSE06": 5.38, "DD-PBE0": 5.36, "r²SCAN": 4.69, "PBEsol": 3.47, "PBEsol on the mesh": 3.58}, "η_in_HSE06": 0.03}, {"nucleus": "²⁷Al", "count": 1, "place_Å": "0.93 -0.54 2.85", "from_the_nearest_atom_with_the_most_spin_Å": 1.88, "neighbours": "4 N at 1.87 to 1.88 Å", "spin_on_each_atom": {"HSE06": 0.0, "DD-PBE0": 0.0, "r²SCAN": -0.001, "PBEsol": 0.003, "PBEsol on the mesh": 0.003}, "spin_in_its_sphere_in_HSE06": {"s": -0.003, "p": -0.005, "d": 0.005}, "isotropic_a_MHz": {"HSE06": -28.5, "DD-PBE0": -28.2, "r²SCAN": -26.1, "PBEsol": -18.2, "PBEsol on the mesh": -18.7}, "axial_b_MHz": {"HSE06": 1.33, "DD-PBE0": 1.33, "r²SCAN": 1.04, "PBEsol": 0.96, "PBEsol on the mesh": 1.02}, "principal_values_in_HSE06_MHz": [-30.3, -29.3, -25.8], "axis_of_b_in_HSE06": "0.86 -0.50 0.09", "quadrupole_coupling_eQVzz/h_MHz": {"HSE06": -2.42, "DD-PBE0": -2.41, "r²SCAN": -2.07, "PBEsol": -1.91, "PBEsol on the mesh": -1.85}, "η_in_HSE06": 0.41}, {"nucleus": "²⁷Al", "count": 2, "place_Å": "-0.67 2.25 2.82", "from_the_nearest_atom_with_the_most_spin_Å": 1.9, "neighbours": "4 N at 1.86 to 1.90 Å", "spin_on_each_atom": {"HSE06": -0.004, "DD-PBE0": -0.004, "r²SCAN": -0.005, "PBEsol": -0.001, "PBEsol on the mesh": -0.001}, "spin_in_its_sphere_in_HSE06": {"s": -0.003, "p": -0.005, "d": 0.003}, "isotropic_a_MHz": {"HSE06": -26.2, "DD-PBE0": -25.9, "r²SCAN": -23.8, "PBEsol": -17.3, "PBEsol on the mesh": -17.6}, "axial_b_MHz": {"HSE06": 1.04, "DD-PBE0": 1.04, "r²SCAN": 0.72, "PBEsol": 0.59, "PBEsol on the mesh": 0.65}, "principal_values_in_HSE06_MHz": [-27.7, -26.7, -24.1], "axis_of_b_in_HSE06": "0.00 0.99 0.14", "quadrupole_coupling_eQVzz/h_MHz": {"HSE06": 5.31, "DD-PBE0": 5.3, "r²SCAN": 4.87, "PBEsol": 4.63, "PBEsol on the mesh": 4.64}, "η_in_HSE06": 0.52}, {"nucleus": "²⁷Al", "count": 1, "place_Å": "-0.67 0.39 5.31", "from_the_nearest_atom_with_the_most_spin_Å": 2.87, "neighbours": "4 N at 1.89 to 1.90 Å", "spin_on_each_atom": {"HSE06": -0.004, "DD-PBE0": -0.003, "r²SCAN": -0.004, "PBEsol": -0.002, "PBEsol on the mesh": -0.001}, "spin_in_its_sphere_in_HSE06": {"s": 0.001, "p": -0.002, "d": -0.001}, "isotropic_a_MHz": {"HSE06": 8.11, "DD-PBE0": 8.23, "r²SCAN": 7.41, "PBEsol": 6.12, "PBEsol on the mesh": 7.79}, "axial_b_MHz": {"HSE06": 0.43, "DD-PBE0": 0.43, "r²SCAN": 0.41, "PBEsol": 0.41, "PBEsol on the mesh": 0.43}, "principal_values_in_HSE06_MHz": [8.97, 7.68, 7.68], "axis_of_b_in_HSE06": "-0.01 0.00 1.00", "quadrupole_coupling_eQVzz/h_MHz": {"HSE06": 1.26, "DD-PBE0": 1.27, "r²SCAN": 1.36, "PBEsol": 1.46, "PBEsol on the mesh": 1.41}, "η_in_HSE06": 0.79}, {"nucleus": "¹⁴N", "count": 2, "place_Å": "-0.66 2.18 4.72", "from_the_nearest_atom_with_the_most_spin_Å": 2.9, "neighbours": "4 Al at 1.89 to 1.90 Å", "spin_on_each_atom": {"HSE06": 0.048, "DD-PBE0": 0.048, "r²SCAN": 0.052, "PBEsol": 0.053, "PBEsol on the mesh": 0.053}, "spin_in_its_sphere_in_HSE06": {"s": 0.002, "p": 0.036}, "isotropic_a_MHz": {"HSE06": 3.15, "DD-PBE0": 3.09, "r²SCAN": 4.03, "PBEsol": 1.99, "PBEsol on the mesh": 1.83}, "core's_part_of_a_in_HSE06_MHz": -2.61, "axial_b_MHz": {"HSE06": 2.77, "DD-PBE0": 2.78, "r²SCAN": 2.94, "PBEsol": 2.82, "PBEsol on the mesh": 2.79}, "principal_values_in_HSE06_MHz": [8.7, 0.4, 0.36], "axis_of_b_in_HSE06": "-0.01 0.56 0.83", "quadrupole_coupling_eQVzz/h_MHz": {"HSE06": 0.32, "DD-PBE0": 0.32, "r²SCAN": 0.32, "PBEsol": 0.33, "PBEsol on the mesh": 0.29}, "η_in_HSE06": 0.29}, {"nucleus": "¹⁴N", "count": 2, "place_Å": "-2.29 -0.59 -0.27", "from_the_nearest_atom_with_the_most_spin_Å": 3.31, "neighbours": "3 Al at 1.82 to 1.85 Å and 1 Li at 1.86 Å", "spin_on_each_atom": {"HSE06": 0.047, "DD-PBE0": 0.049, "r²SCAN": 0.073, "PBEsol": 0.097, "PBEsol on the mesh": 0.097}, "spin_in_its_sphere_in_HSE06": {"s": 0.002, "p": 0.035}, "isotropic_a_MHz": {"HSE06": 3.42, "DD-PBE0": 3.37, "r²SCAN": 5.64, "PBEsol": 3.52, "PBEsol on the mesh": 3.61}, "core's_part_of_a_in_HSE06_MHz": -2.44, "axial_b_MHz": {"HSE06": 2.54, "DD-PBE0": 2.6, "r²SCAN": 3.77, "PBEsol": 4.68, "PBEsol on the mesh": 4.7}, "principal_values_in_HSE06_MHz": [8.51, 0.9, 0.85], "axis_of_b_in_HSE06": "0.66 0.23 0.71", "quadrupole_coupling_eQVzz/h_MHz": {"HSE06": -0.6, "DD-PBE0": -0.6, "r²SCAN": -0.58, "PBEsol": -0.57, "PBEsol on the mesh": -0.57}, "η_in_HSE06": 0.35}, {"nucleus": "¹⁴N", "count": 1, "place_Å": "0.90 -0.52 4.73", "from_the_nearest_atom_with_the_most_spin_Å": 2.91, "neighbours": "4 Al at 1.87 to 1.90 Å", "spin_on_each_atom": {"HSE06": 0.043, "DD-PBE0": 0.043, "r²SCAN": 0.045, "PBEsol": 0.045, "PBEsol on the mesh": 0.045}, "spin_in_its_sphere_in_HSE06": {"s": 0.002, "p": 0.032}, "isotropic_a_MHz": {"HSE06": 2.56, "DD-PBE0": 2.49, "r²SCAN": 3.24, "PBEsol": 1.44, "PBEsol on the mesh": 1.39}, "core's_part_of_a_in_HSE06_MHz": -2.35, "axial_b_MHz": {"HSE06": 2.51, "DD-PBE0": 2.52, "r²SCAN": 2.6, "PBEsol": 2.41, "PBEsol on the mesh": 2.43}, "principal_values_in_HSE06_MHz": [7.58, 0.08, 0.04], "axis_of_b_in_HSE06": "0.51 -0.29 0.81", "quadrupole_coupling_eQVzz/h_MHz": {"HSE06": 0.24, "DD-PBE0": 0.24, "r²SCAN": 0.22, "PBEsol": 0.21, "PBEsol on the mesh": 0.19}, "η_in_HSE06": 0.33}], "agreement_between_methods": {"about": "Each is against HSE06. The overlap is 1 − Σ|s − s′|/Σ(|s| + |s′|) over all atoms, and is 1 where their spins are the same. The counts and the mean are over the shells above that have a principal value of 5 MHz or more in HSE06, and the mean is of the changes' sizes, in the principal value whose axis lies nearest to that of HSE06's largest. DD-PBE0 has nearly HSE06's share of exact exchange in this host, so their agreement is little test.", "DD-PBE0": {"overlap_of_the_atoms'_spins": 1.0, "shells_with_the_same_sign_of_a": "8 of 8", "same_strongest_shell": true, "mean_change_in_the_largest_principal_value_percent": 1}, "r²SCAN": {"overlap_of_the_atoms'_spins": 0.91, "shells_with_the_same_sign_of_a": "7 of 7", "same_strongest_shell": true, "mean_change_in_the_largest_principal_value_percent": 17}, "PBEsol": {"overlap_of_the_atoms'_spins": 0.77, "shells_with_the_same_sign_of_a": "8 of 8", "same_strongest_shell": true, "mean_change_in_the_largest_principal_value_percent": 30}}, "host_crystal": {"space_group": "P6_3mc", "primitive_cell_Å": ["3.1071 0.0000 0.0000", "-1.5536 2.6908 0.0000", "0.0000 0.0000 4.9789"], "supercell_matrix": [[-4, 0, 0], [1, -2, 2], [2, 5, 0]], "nearest_image_Å": 12.4}, "run_times": ["a rough start in PBEsol or PBEsol+U, an HSE06 relaxation, and the couplings in HSE06 and then in the three other methods, and in PBEsol on a mesh, in VASP (159 atoms): 2,938 s on 16 vCPUs (Intel Xeon)."]}